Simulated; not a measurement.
{"formula": "C17H10BrNO4", "space_group": "P2_1", "property": "Bader charges", "method": {"name": "r²SCAN+rVV10, with Bader's analysis of the density", "program": "our DFT code", "known_error": "In our tests on over 100 crystals, our DFT code's and VASP's mean charges of an element differed by 0.01 e in the median, and by about 0.3 e at most, in perchlorates, where our DFT code's match a calculation with all the electrons."}, "notes": ["Sites are numbered by element in the order of the structure's list, and are given only where an element's atoms differ by 0.05 e or more.", "A Bader charge is not an oxidation state: in a salt it's usually smaller, and in an alloy it also counts how the atoms share the space.", "Our own script averages the atoms' charges, and gives any maximum of the density on a bond between two like atoms of a non-metal or metalloid to those atoms.", "The remaining notes are on the crystal's structure and ground state.", "In a crystal of molecules, the gap in r²SCAN+rVV10 was typically 35 to 45% narrower than by G₀W₀ in our tests."], "values": {"mean_charges_e": {"C": 0.12, "H": 0.1, "O": -0.83, "N": 0.45, "Br": -0.09}, "charges_of_unlike_sites_e": {"C1": -0.04, "C2": 0.01, "C3": -0.02, "C4": 0.01, "C5": -0.02, "C6": 0.02, "C7": -0.02, "C8": -0.13, "C9": 1.07, "C10": -0.05, "C11": 0.0, "C12": 0.0, "C13": -0.05, "C14": -0.11, "C15": 0.02, "C16": 1.08, "C17": 0.21, "H1": 0.1, "H2": 0.09, "H3": 0.09, "H4": 0.08, "H5": 0.06, "H6": 0.1, "H7": 0.09, "H8": 0.14, "H9": 0.1, "H10": 0.15, "O1": -1.19, "O2": -0.48, "O3": -1.17, "O4": -0.47}, "mean_basin_volumes_Å3": {"C": 9.9, "H": 6.2, "O": 17.7, "N": 6.6, "Br": 38.6}}, "structure": {"cell": {"a": 9.054, "b": 5.403, "c": 14.563, "beta": 93.31}, "sites": [["C", "2a", 0.0142, 0, 0.3313], ["C", "2a", 0.0502, 0.4406, 0.428], ["C", "2a", 0.0846, 0.8864, 0.618], ["C", "2a", 0.1036, 0.6669, 0.6676], ["C", "2a", 0.1358, 0.0306, 0.0156], ["C", "2a", 0.1491, 0.0507, 0.3776], ["C", "2a", 0.1473, 0.9506, 0.1065], ["C", "2a", 0.1656, 0.2729, 0.4245], ["C", "2a", 0.2081, 0.9323, 0.8511], ["C", "2a", 0.2026, 0.8878, 0.9506], ["C", "2a", 0.2233, 0.7328, 0.1314], ["C", "2a", 0.2432, 0.5984, 0.7193], ["C", "2a", 0.2795, 0.671, 0.9754], ["C", "2a", 0.2921, 0.7205, 0.8135], ["C", "2a", 0.2908, 0.5909, 0.066], ["C", "2a", 0.3423, 0.5593, 0.8936], ["C", "2a", 0.3762, 0.7517, 0.7279], ["H", "2a", -0.0008, 0.8279, 0.2938], ["H", "2a", 0.0645, 0.6107, 0.4665], ["H", "2a", 0.0774, 0.1989, 0.9956], ["H", "2a", 0.0984, 0.0592, 0.1594], ["H", "2a", 0.1745, 1.0178, 0.6143], ["H", "2a", 0.2397, 0.9202, 0.3763], ["H", "2a", 0.2321, 0.676, 0.2028], ["H", "2a", 0.2655, 0.4012, 0.7237], ["H", "2a", 0.3519, 0.4248, 0.0855], ["H", "2a", 0.384, 0.9384, 0.7012], ["O", "2a", 0.1535, 0.1044, 0.8074], ["O", "2a", 0.3718, 0.2478, 0.2412], ["O", "2a", 0.419, 0.3758, 0.8906], ["O", "2a", 0.4704, 0.9159, 0.3016], ["N", "2a", 0.4771, 0.1259, 0.2717], ["Br", "2a", 0.3499, 0.3505, 0.4873]], "relaxed_in": "r²SCAN+rVV10", "starting_structure": "a measured one from the Crystallography Open Database"}, "ground_state": {"method": "r²SCAN+rVV10", "program": "our DFT code", "energy_above_hull_meV_per_atom": 397, "magnetic_order": "none"}, "notes_on_the_results": {"notes": ["The basins leave out 3% of the cell, where the density is under 0.001 electrons per bohr³.", "The remaining notes are on the crystal's structure and ground state.", "Its volume ends 5% smaller than in the measured structure from which it began. The calculation leaves out thermal and zero-point expansion."]}, "run_times": {"this_property": ["Our DFT code, r²SCAN+rVV10 single point with Bader charges (66 atoms, 60 k-points): 51 s on 16 vCPUs (AMD EPYC)."]}}